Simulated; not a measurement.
{"material": "amorphous SiO₂/largely crystalline HfO₂ with an oxide layer of Th, at 10.9×10¹⁴ cations/cm²", "family": "thinner and thicker dipole layers between amorphous silica and largely crystalline hafnia", "design": {"dopant": "Th", "codopant": null, "share": 50, "cations": 12}, "added_cations_1e14_per_cm2": {"Th": 10.88}, "method": "Learned potentials made this structure. NEP89 quenched the two films, and PET-MAD relaxed them, and then, with every mass set to 25 u, melted the middle of the stack at 5000 K, held it at 3200 K for 4.5 ps, cooled it to 1400 K in 9 ps and then to 100 K, and relaxed it. r²SCAN at 500 eV (PAW, Γ point, dipole correction) then relaxed it for up to 12 steps, towards 0.12 eV/Å. Atoms tagged 0 stayed where the potentials put them, and those tagged 2 moved as one body. The undoped stacks' and crystalline oxides' values were calculated beforehand in the DFT code, with the same PAW files. A threshold shift is the vacuum step of a blank, which is the same stack with a layer of HfO₂, less this stack's. The blank's layer has as many cations as this one. What HSE06 adds to the blank is taken from a blank with eight. No cell was tested for whether bonds still join the silica to the hafnia.", "check_against_measurements": "At this dose the method failed its check. With La, Al and Y, mean shifts from the blank were 0.37 V off, where predicting no shift gives 0.29, though the three came out in the measured order. From the stack with no layer, which wasn't the check's zero, they were 0.20 V off. The measured values were interpolated or scaled from other doses, and the other elements and quantities are unchecked at this one. No measured shift was compared for Th.", "limits": "There is no silicon channel, gate metal or fixed charge, and the layer was put at the interface by hand. The potentials have no explicit long-range electrostatics. PET-MAD's energies favour large dipoles more than r²SCAN's do, so it probably exaggerates differences between layers. The slab's free faces can set its gap. The melt's height is fixed by an assumed volume for each oxide, which the added thickness mostly repeats.", "note": "This is one small glass. Its step scatters from glass to glass by 0.6 to 1.2 V, depending on the layer, so only the mean of many is a prediction. A state's shares are as the DFT code divides it among the atoms, and another division would give other shares.", "zero_of_the_shifts": "The blank only adds HfO₂ to HfO₂, which should shift nothing, yet its vacuum step lies 0.41 ± 0.05 V from that of the stack with no layer, for an unknown cause. So the zero of these shifts is unsure by about that much, and those from the blank were mostly more negative than the measured ones.", "threshold_shift_of_all_cells_V": {"mean": -0.515, "standard_error": 0.069, "cells": 127, "mean_from_the_stack_with_no_layer": -0.105}, "r2SCAN": {"vacuum_step_hafnia_less_silica_eV": -0.851, "slab_gap_eV": 4.546, "highest_filled_state_shares": {"O": 0.94, "Si": 0.0, "Hf": 0.02, "Th": 0.04}, "lowest_empty_state_shares": {"O": 0.47, "Si": 0.03, "Hf": 0.17, "Th": 0.33}, "threshold_shift_V": -0.292, "largest_force_left_eV_per_angstrom": 0.128, "dopants": {"Th": {"effective_coordination_number": 5.59, "oxygen_bond_angstrom": 2.344, "share_of_its_oxygens_on_Si": 0.33, "share_of_its_oxygens_on_Hf": 0.51}}, "Si_O_Si_bridges": 41, "oxygens_on_one_Si": 14, "O_O_bonds": 0}, "structure_from_the_learned_potentials": {"cell_angstrom": [10.5, 10.5, 31.0], "elements": "O O O O O O Si O Si Si Si O O O O O Si Si Si O O O O O O Si Si Si O O O Si O O O O Si O O O O Si O O O O Si Si O O Si Si O O Si O O O O O Si Si Si Si O O O Si O O O Si O O Hf O O Hf O Hf O O O Hf O Hf O O O O Hf O Hf Hf Hf Hf O O O O O O Hf O O O Hf O Hf O O O O Hf O O Hf Hf O O O Hf O O Hf O Hf O O O Hf Hf O O O Hf Hf O O O O Hf O O Th Th Th O O Th O O Th O O O O O O O O O O Th O O Th O O O Th Th O Th Th Th O O O O", "tags": "101110011011010001010010011000100001011110010000100011110011111001010101211122122221221112212111211211222111121122221212211221122111221221112221111111111111111111111111111111111111", "positions_angstrom": [[7.948, 2.775, 9.482], [5.072, 6.774, 6.36], [5.592, 6.392, 9.996], [7.646, 4.621, 11.247], [3.08, 7.982, 11.305], [7.881, 7.636, 6.022], [1.552, 8.604, 6.365], [5.598, 8.839, 10.645], [4.537, 5.232, 9.549], [4.148, 9.952, 6.198], [10.218, 4.012, 14.148], [3.385, 5.404, 10.69], [2.979, 3.093, 6.267], [8.718, 7.697, 15.963], [3.766, 5.393, 8.089], [9.77, 1.144, 8.454], [4.413, 2.364, 6.498], [7.61, 0.762, 11.518], [8.202, 1.289, 8.858], [5.454, 3.904, 9.877], [1.189, 4.68, 7.849], [5.832, 3.13, 6.19], [3.536, 0.784, 13.816], [2.469, 7.542, 7.23], [9.342, 5.638, 5.302], [2.273, 6.636, 10.919], [4.327, 0.896, 15.278], [9.357, 4.074, 5.748], [6.7, 7.83, 8.214], [0.802, 9.751, 7.228], [1.246, 6.633, 9.658], [0.252, 5.694, 8.71], [4.373, 0.968, 5.65], [9.897, 6.681, 7.709], [2.63, 5.498, 5.767], [7.89, 7.631, 10.462], [3.447, 0.871, 8.652], [9.872, 3.919, 12.55], [0.482, 10.047, 9.956], [0.913, 5.085, 14.488], [9.657, 8.902, 12.002], [7.42, 2.819, 6.47], [1.883, 1.278, 8.468], [4.905, 8.379, 13.892], [0.444, 3.66, 5.66], [4.423, 2.023, 8.087], [1.805, 4.212, 6.392], [0.62, 0.262, 8.468], [0.224, 2.558, 14.738], [3.784, 10.035, 7.79], [9.432, 7.019, 6.169], [6.34, 7.835, 6.636], [5.867, 0.456, 15.255], [9.911, 4.873, 9.872], [6.431, 7.788, 9.791], [1.535, 6.191, 12.286], [8.34, 2.939, 5.062], [7.462, 1.465, 7.403], [7.502, 7.699, 13.109], [1.161, 0.027, 12.484], [6.874, 3.384, 10.513], [8.598, 7.697, 11.916], [1.89, 6.247, 13.86], [3.541, 6.37, 6.815], [8.438, 3.956, 7.146], [3.729, 0.602, 10.218], [2.795, 9.296, 5.492], [9.268, 4.898, 11.376], [5.598, 9.187, 6.072], [7.575, 0.244, 9.915], [0.24, 7.899, 5.626], [10.42, 10.245, 11.483], [7.675, 3.132, 23.92], [6.059, 6.752, 19.98], [2.166, 6.58, 21.792], [7.377, 9.833, 17.238], [7.674, 10.133, 23.92], [3.836, 1.378, 24.417], [8.743, 4.858, 22.165], [1.171, 6.627, 25.512], [7.718, 1.38, 25.877], [10.203, 6.629, 24.118], [10.202, 3.129, 24.12], [7.365, 3.09, 21.806], [2.465, 4.878, 25.888], [1.171, 3.127, 25.513], [9.772, 8.112, 18.425], [4.229, 8.574, 18.384], [1.019, 1.333, 22.077], [7.718, 4.879, 25.875], [6.425, 3.126, 25.507], [8.629, 6.822, 20.283], [9.088, 4.878, 24.404], [2.143, 3.172, 21.811], [4.846, 4.904, 20.318], [7.354, 10.132, 21.827], [0.025, 1.377, 25.933], [8.384, 5.626, 17.765], [8.82, 1.351, 22.255], [5.279, 1.376, 25.938], [3.564, 4.858, 22.248], [6.258, 4.889, 21.795], [1.171, 10.126, 25.513], [0.024, 4.878, 25.934], [2.425, 6.631, 23.931], [8.629, 10.193, 20.202], [10.05, 2.684, 16.854], [8.798, 8.438, 22.228], [4.704, 1.422, 20.563], [10.201, 10.127, 24.121], [0.795, 10.124, 20.121], [3.538, 1.465, 22.231], [4.949, 10.127, 24.125], [6.425, 6.626, 25.506], [2.466, 1.381, 25.889], [5.278, 8.376, 25.938], [4.687, 8.332, 20.426], [9.088, 1.378, 24.405], [2.614, 5.733, 16.93], [2.423, 3.132, 23.93], [7.676, 6.631, 23.92], [7.356, 6.655, 21.806], [4.957, 4.542, 18.216], [2.466, 8.38, 25.886], [3.838, 8.377, 24.415], [6.004, 10.294, 20.072], [10.077, 8.372, 20.488], [5.278, 4.877, 25.938], [7.717, 8.379, 25.874], [1.017, 4.865, 21.901], [2.078, 10.085, 21.904], [10.089, 1.338, 20.579], [0.024, 8.376, 25.935], [4.949, 3.127, 24.125], [0.801, 6.729, 20.145], [6.425, 10.126, 25.507], [9.089, 8.377, 24.404], [3.546, 8.346, 22.23], [6.034, 2.92, 20.129], [9.614, 10.415, 14.972], [4.95, 6.626, 24.123], [3.836, 4.877, 24.416], [2.423, 10.133, 23.93], [0.812, 2.934, 20.171], [3.717, 7.524, 16.296], [4.171, 9.898, 11.972], [7.558, 9.485, 14.828], [1.521, 7.553, 14.763], [7.934, 2.657, 16.927], [0.127, 6.777, 16.714], [6.248, 1.35, 22.089], [0.35, 4.252, 17.707], [7.417, 1.123, 18.481], [6.229, 8.409, 21.89], [3.371, 10.246, 16.06], [3.431, 10.108, 20.406], [3.427, 3.338, 20.19], [5.974, 6.857, 16.607], [9.671, 1.392, 18.399], [9.252, 0.91, 11.691], [1.005, 8.369, 22.022], [3.557, 6.564, 20.305], [8.613, 2.864, 20.214], [6.924, 4.718, 16.306], [1.367, 1.571, 16.886], [9.1, 4.398, 15.263], [10.002, 4.843, 20.08], [3.483, 6.014, 14.099], [6.911, 10.344, 12.611], [4.1, 2.395, 15.918], [2.476, 10.252, 18.242], [7.52, 7.709, 18.142], [6.709, 2.154, 11.571], [5.402, 6.522, 12.92], [3.1, 3.487, 17.615], [1.18, 0.396, 14.708], [9.437, 6.34, 12.044], [6.249, 5.147, 14.26], [4.018, 1.415, 18.564], [1.685, 8.438, 17.176]]}, "structure_after_r2SCAN": {"cell_angstrom": [10.5, 10.5, 31.0], "elements": "O O O O O O Si O Si Si Si O O O O O Si Si Si O O O O O O Si Si Si O O O Si O O O O Si O O O O Si O O O O Si Si O O Si Si O O Si O O O O O Si Si Si Si O O O Si O O O Si O O Hf O O Hf O Hf O O O Hf O Hf O O O O Hf O Hf Hf Hf Hf O O O O O O Hf O O O Hf O Hf O O O O Hf O O Hf Hf O O O Hf O O Hf O Hf O O O Hf Hf O O O Hf Hf O O O O Hf O O Th Th Th O O Th O O Th O O O O O O O O O O Th O O Th O O O Th Th O Th Th Th O O O O", "tags": "101110011011010001010010011000100001011110010000100011110011111001010101211122122221221112212111211211222111121122221212211221122111221221112221111111111111111111111111111111111111", "positions_angstrom": [[7.981, 2.77, 9.479], [5.072, 6.774, 6.36], [5.569, 6.328, 9.964], [7.565, 4.664, 11.139], [3.081, 7.715, 11.418], [7.881, 7.636, 6.022], [1.552, 8.604, 6.365], [5.534, 8.762, 10.61], [4.553, 5.149, 9.508], [4.148, 9.952, 6.198], [9.976, 3.774, 13.941], [3.399, 5.244, 10.643], [2.979, 3.093, 6.267], [8.286, 7.422, 15.615], [3.766, 5.393, 8.089], [9.77, 1.144, 8.454], [4.413, 2.364, 6.498], [7.564, 0.723, 11.48], [8.202, 1.289, 8.858], [5.46, 3.825, 9.792], [1.189, 4.68, 7.849], [5.832, 3.13, 6.19], [3.604, 0.837, 13.601], [2.469, 7.542, 7.23], [9.342, 5.638, 5.302], [2.26, 6.445, 10.87], [4.155, 0.966, 15.141], [9.357, 4.074, 5.748], [6.7, 7.83, 8.214], [0.802, 9.751, 7.228], [1.286, 6.619, 9.593], [0.252, 5.694, 8.71], [4.373, 0.968, 5.65], [9.897, 6.681, 7.709], [2.63, 5.498, 5.767], [7.895, 7.545, 10.356], [3.447, 0.871, 8.652], [9.74, 3.739, 12.332], [0.43, 9.957, 9.896], [0.673, 4.856, 14.326], [9.548, 8.803, 11.956], [7.42, 2.819, 6.47], [1.883, 1.278, 8.468], [4.74, 8.348, 13.778], [0.444, 3.66, 5.66], [4.423, 2.023, 8.087], [1.805, 4.212, 6.392], [0.62, 0.262, 8.468], [-0.028, 2.324, 14.501], [3.784, 10.035, 7.79], [9.432, 7.019, 6.169], [6.34, 7.835, 6.636], [5.677, 0.473, 15.386], [9.874, 4.894, 9.821], [6.402, 7.738, 9.776], [1.398, 5.798, 12.068], [8.34, 2.939, 5.062], [7.462, 1.465, 7.403], [7.285, 7.577, 12.91], [1.136, -0.191, 12.385], [6.87, 3.358, 10.483], [8.5, 7.587, 11.848], [1.648, 5.994, 13.645], [3.541, 6.37, 6.815], [8.438, 3.956, 7.146], [3.714, 0.613, 10.204], [2.795, 9.296, 5.492], [9.191, 4.863, 11.294], [5.598, 9.187, 6.072], [7.521, 0.236, 9.873], [0.24, 7.899, 5.626], [10.355, 10.116, 11.418], [7.046, 2.979, 23.51], [5.474, 6.612, 19.608], [1.552, 6.405, 21.397], [6.932, 9.379, 16.969], [7.045, 9.98, 23.511], [3.207, 1.226, 24.008], [8.126, 4.686, 21.751], [0.542, 6.475, 25.103], [7.089, 1.228, 25.468], [9.574, 6.477, 23.709], [9.573, 2.976, 23.711], [6.749, 2.972, 21.407], [1.836, 4.725, 25.479], [0.542, 2.975, 25.103], [9.326, 7.806, 18.046], [3.623, 8.464, 18.016], [0.412, 1.156, 21.669], [7.089, 4.727, 25.466], [5.796, 2.974, 25.097], [8.054, 6.647, 19.901], [8.459, 4.726, 23.995], [1.514, 3.028, 21.387], [4.252, 4.792, 19.963], [6.794, 9.98, 21.411], [-0.604, 1.225, 25.523], [7.642, 5.172, 17.495], [8.219, 1.171, 21.847], [4.649, 1.224, 25.529], [2.953, 4.704, 21.849], [5.643, 4.791, 21.466], [0.542, 9.974, 25.103], [-0.605, 4.726, 25.525], [1.795, 6.478, 23.522], [8.083, 9.969, 19.797], [9.557, 2.54, 16.501], [8.196, 8.273, 21.834], [4.183, 1.248, 20.225], [9.572, 9.975, 23.712], [0.232, 9.941, 19.725], [2.938, 1.377, 21.811], [4.32, 9.975, 23.716], [5.796, 6.474, 25.096], [1.836, 1.228, 25.48], [4.649, 8.224, 25.528], [4.096, 8.178, 20.074], [8.459, 1.226, 23.996], [2.003, 5.964, 16.674], [1.794, 2.98, 23.52], [7.046, 6.479, 23.51], [6.756, 6.513, 21.42], [4.382, 4.468, 17.85], [1.837, 8.227, 25.477], [3.208, 8.225, 24.006], [5.461, 10.184, 19.659], [9.51, 8.195, 20.099], [4.649, 4.725, 25.528], [7.088, 8.226, 25.465], [0.389, 4.691, 21.516], [1.469, 9.922, 21.513], [9.47, 1.158, 20.167], [-0.605, 8.224, 25.525], [4.32, 2.975, 23.716], [0.23, 6.533, 19.79], [5.796, 9.974, 25.098], [8.46, 8.225, 23.995], [2.935, 8.192, 21.847], [5.319, 2.882, 19.863], [9.245, 10.28, 14.859], [4.32, 6.474, 23.714], [3.207, 4.725, 24.007], [1.794, 9.981, 23.521], [0.168, 2.75, 19.786], [3.372, 7.529, 15.936], [4.048, 9.844, 11.944], [7.243, 9.288, 14.628], [1.192, 7.391, 14.324], [7.443, 2.443, 16.547], [-0.194, 6.75, 16.289], [5.672, 1.189, 21.71], [-0.122, 4.089, 17.39], [6.874, 0.792, 17.941], [5.627, 8.281, 21.5], [3.086, 10.356, 15.819], [2.894, 9.967, 20.074], [2.677, 3.416, 19.69], [5.452, 6.582, 16.134], [9.121, 1.164, 17.992], [9.214, 0.798, 11.65], [0.396, 8.21, 21.644], [2.964, 6.462, 19.932], [7.971, 2.683, 19.803], [6.206, 4.281, 15.959], [0.982, 1.517, 16.693], [8.782, 4.088, 14.982], [9.383, 4.656, 19.668], [3.239, 5.866, 13.98], [6.787, 10.312, 12.527], [3.988, 2.502, 15.733], [1.94, 10.201, 17.948], [7.036, 7.265, 17.76], [6.739, 2.152, 11.561], [5.186, 6.397, 12.76], [2.512, 3.433, 17.343], [0.858, 0.096, 14.629], [9.359, 6.252, 12.081], [5.951, 4.791, 13.845], [3.43, 1.372, 18.274], [1.074, 8.798, 16.417]]}, "run_times": ["melt and quench of 2 cells with the learned potential PET-MAD, 64 runs (180 atoms): 2,198 to 5,347 s each on 4 vCPUs (AMD EPYC, Intel Xeon).", "r²SCAN relaxation, 127 runs (180 atoms): 214 to 1,680 s each on 16 vCPUs (AMD EPYC, Intel Xeon).", "HSE06 single point, 4 runs (180 atoms): 546 to 1,137 s each on 16 vCPUs (AMD EPYC, Intel Xeon)."]}